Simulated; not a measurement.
{"formula": "HfO2", "space_group": "P4_2/mnm", "property": "point defect", "of": {"defect": "interstitial Li"}, "method": {"name": "r²SCAN supercell at one k-point, searched from several starting structures in PBEsol, corrected for its size, and set against HSE06's band edges", "program": "VASP 6.6.1, with our DFT code for the band edges and the permittivity, and pydefect 0.10.1 for the correction"}, "notes": ["Charges from +1 to −1 were calculated, in a supercell of 72 atoms whose images lie 9.7 Å apart. There, at one mean-value k-point, away from Γ, VASP relaxed nine defect structures with PBEsol, and then, with r²SCAN, the best at each charge that the defect held. A relaxation stops, often at its first step in the second functional, once it is predicted to gain under 4 meV more in the first or 8 meV in the second, and that gain is counted. One that runs out of steps may have up to 50 meV left. The size correction (after Kumagai and Oba) uses a static permittivity of 25 to 29 by axis.", "The remaining notes are on the crystal's structure and ground state.", "The gap in r²SCAN is typically 20 to 30% too narrow, by our tests."], "caution": "Some of these results are doubtful; see the notes after them.", "values": {"host_band_gap_eV": 5.63, "stable_charges": [1, 0], "further_charges_may_be_stable": true, "transition_levels": [{"charges": "+1/0", "above_valence_band_eV": 5.3, "below_conduction_band_eV": 0.34, "kind": "electron localised at the defect"}], "formation_energy_with_fermi_level_at_valence_band_top_eV": {"+1": -3.74, "0": 1.56}, "formation_energy_with_fermi_level_in_mid_gap_eV": -0.92, "growth_for_these_energies": {"favours_the_defect": "most", "chemical_potentials_from_elements_at_0_K_eV": {"Li": -0.58}, "in_equilibrium_with": ["solid Hf₃O (structure by analogy)", "solid Li₂HfO₃ from the Materials Project"]}, "unpaired_electrons": {"+1": 0, "0": 1}, "capture_of_a_carrier": {"charge_before": 0, "captures": "hole", "zero_phonon_line_eV": 5.3, "relaxation_energy_eV": 0.82, "mean_phonon_energy_meV": 74, "huang_rhys_factor": 11.0, "classical_barrier_to_nonradiative_capture_eV": 6.15, "emission_peak_if_radiative_eV": 4.48, "emission_width_at_300_K_eV": 0.61}}, "structure": {"cell": {"a": 4.838, "c": 3.22}, "sites": [["Hf", "2a", 0, 0, 0], ["O", "4f", 0.3051, 0.3051, 0]], "relaxed_in": "r²SCAN", "starting_structure": "a calculated one from the Materials Project"}, "ground_state": {"method": "r²SCAN", "program": "our DFT code", "energy_above_hull_meV_per_atom": 41, "magnetic_order": "none"}, "notes_on_the_results": {"notes": ["Aligned by the mean electrostatic potential, HSE06's valence-band top lies 0.69 eV below r²SCAN's, and its conduction-band bottom 0.47 eV above r²SCAN's, whose gap is 4.47 eV with the supercell's settings. These values leave out spin–orbit coupling, which hardly changes the ground state's gap. Unless it is said below, a deep level stays put while those edges move, so its depth changes by that edge's shift.", "At the level (+1/0) the electron is localised on a single Hf (one with 6 O neighbours). Its energy is taken from the orbital that it fills, in the distorted cell with that orbital empty, since r²SCAN would spread it out, and moves with the conduction-band bottom from r²SCAN to HSE06. It isn't known whether the defect can turn negative, since no starting structure put a second electron into the first one's distortion.", "At a charge of +1, it has 4 O at 1.87 Å. At a charge of 0 the defect has the localised electron. 53% of its orbital is on one Hf, with 18% in all on two more Hf nearby. The first Hf's 6 bonds to O, of 2.04 to 2.16 Å, change by between −0.01 and +0.08 Å.", "From its element at 0 K, whatever else that would form, it costs 0.58 eV less.", "At a charge of 0 the defect can capture a hole from the valence-band top, which frees 5.30 eV. The atoms then move, by 1.6 amu^½ Å in mass-weighted distance, and give 0.82 eV to phonons, so the emission peaks at 4.48 eV. Of that relaxation, 0.33 eV is the correction for the cell's size, mostly for the ions' polarisation beyond it. The motion and its forces are only those within the cell. By the forces that set off that motion, the phonons' mean energy is 74 meV, and so the Huang–Rhys factor is 11. That makes the band 0.58 eV wide at half its height in the cold, and 0.61 eV at 300 K. The two states' parabolas cross 6.2 eV up, which is the classical barrier to capture without light. Any error in HSE06's gap passes into these energies. Stiff modes rule the phonons' mean energy, so the Huang–Rhys factor is a lower bound. The hole is taken from its band's edge, though by this method it first traps itself in this crystal, by 0.31 eV, which would lower the zero-phonon line by as much. In our tests in GaN, this method's emission peaks were 0.15 to 0.9 eV too low.", "By this method an electron also traps itself in the perfect crystal, by 0.15 eV, so no more than the rest of its depth binds it to the defect.", "O₂ is taken as no richer than at 1000 K and 1 bar, and all else is at 0 K. With the Fermi level less than 3.74 eV above the valence-band top its energy is below zero, so it would form until it had pushed the Fermi level back.", "Only the nearest neighbours are listed, so longer bonds may be left out. HSE06 often makes so wide a gap too narrow, by a few tenths of an eV or, in the widest, by over 2 eV, so levels may lie further from one edge or both than is given, and one just inside the true gap may be missed. The edges' error also passes into the formation energies of charged states, and of those with a shallow or localised carrier.", "The remaining notes are on the crystal's structure and ground state.", "The crystal lies 41 meV per atom above another structure of this formula, a measured one (COD 1528988) in space group P2_1/c."], "on_the_method": {"known_error": "This sort of defect wasn't checked systematically, but donors' levels deeper than 0.1 eV were 0.4 eV from measured ones on average, and anion vacancies' 0.6 eV; formation energies were 0.5 eV off for Schottky and Frenkel pairs, nearly all in halides, and a like calculation of neutral oxygen vacancies was 0.8 eV off."}}, "run_times": {"this_property": ["Our DFT code, r²SCAN single point (6 atoms, 175 k-points): 6 s on 4 vCPUs (Intel Xeon).", "Our DFT code, HSE06 single point with band energies (6 atoms, 64 k-points, bands at 1 k-point): 12 s on 16 vCPUs (Intel Xeon).", "Our DFT code, r²SCAN single point with band energies (6 atoms, 250 k-points, bands at 4 k-points): 4 s on 4 vCPUs (Intel Xeon).", "Our DFT code, r²SCAN DFPT Γ-point phonons, permittivity and Born charges with their ground state (6 atoms, 175 k-points, further k-points of its own for the field's response): 26 s on 4 vCPUs (Intel Xeon).", "pydefect, finite-size charge corrections, 12 runs: 2 to 3 s each on 4 vCPUs (AMD EPYC), summing to 26 s.", "Its runs, timed or not, include those on the perfect crystal, and any on an element, but not those behind its hull of competing phases."]}}